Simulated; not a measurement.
{"step": "MoI4* + H* → MoI3* + HI*", "covered_by": "H*, 12 in the cell, or 10.7 a nm²", "face": "Mo(110)", "about": "Part of a network of reactions for the thermal atomic layer deposition of Mo on itself. The slab was cut from the crystal at rev-vdW-DF2's lattice (a = 3.149 Å), and is 6.7 Å thick, with its lowest 50% of atoms held. In rev-vdW-DF2's tests of this slab with Cl, CO and an adatom, a finer k-mesh than the energies' moved an energy of adsorption by up to 0.03 eV (1.5%), a wider cell (where the site was the same) by 0.02 eV (0.8%), and more held layers by 0.02 eV (0.9%), where the percentages are of those energies' mean size. ", "method": "Plane-wave PAW DFT in our DFT code. rev-vdW-DF2 made the structures and vibrations, from starts that learned potentials proposed, and r²SCAN+rVV10, optB88-vdW and RPBE are single points on those structures. optB88-vdW is close kin to rev-vdW-DF2, so their agreement shows little. RPBE has no dispersion, so it binds large fragments too weakly, to the slab and to each other. A star marks what is adsorbed. Energies are electronic, with no zero-point energy unless they say so. PET-MAD ran with D3 dispersion. The slab is Mo64, with its lowest 32 atoms held, in a cell of 1.12 nm² by 25 Å, with a dipole correction. Its k-mesh is 2×2 shifted for structures and 3×3 for energies, which are extrapolated from a Gaussian smearing of 0.2 eV. Each energy had a search for lower electronic states. rev-vdW-DF2's also tested for a magnet, and the other methods have spin only where it found one. In a bond or a structure the slab's atoms are marked (s) and the layer's (l), and z is from the slab's highest atom under the layer alone. Atoms count as bonded within 1.22 times the sum of their covalent radii plus 0.1 Å, and hollows of different stacking aren't told apart. Wavenumbers are with the slab held still, so by the reduced mass the stretch of a bond to one of its atoms is too low, by up to about half where that atom is much the lighter. The layer is held still too, so the stretch of a heavy atom's bond to one of its light atoms can be several times too low. The layer's copies are spectators, and whatever the equation names is added to them. Every structure has that same count, which stay whole on the slab but are arranged anew, and its energy is taken against the layer alone, as its own search arranged it, which needn't be the lowest way. What is added can squeeze the spectators into the rest of a small cell, which can cost more than on a wide face at this coverage. Only a metal atom that is added, bare or in a complex, may bond to spectators, and not if one of its ligands is their like. Any other bond to one counts as another species, and so as another step. Whether such a layer would form, or last at a process's temperature, isn't tested here. Each reactant and product is at its lowest found, in a cell of its own with the whole layer. But MoI4* was sought by landing the free molecule, so a lower form may lie behind a barrier. A path may pass through such a form, and the values still count from the given one.", "the_layer_alone_in_rev-vdW-DF2": {"copies_by_their_bonds": {"H to 3 Mo": 12}}, "search": "The learned potential PET-MAD began 18 scans and 40 guesses with the bonds half made, tried tops in 80 further arrangements of the spectators, and refined the lowest. DFT tried 2 of its lowest paths, and a lower one may exist. Moves between sites, of the spectators too, are taken to be faster than the step.", "known_errors": ["Against 15 barriers of small molecules on Ru, Rh, Ir and NiAl, derived from measurements (three are those of functionals that match molecular beams, one of them RPBE), the mean absolute error was 0.41 eV (46% of the mean size) in rev-vdW-DF2, 0.50 (55%) in r²SCAN+rVV10, 0.35 (39%) in optB88-vdW and 0.16 (18%) in RPBE. On average rev-vdW-DF2 put the 7 from the gas 0.56 eV (77%) too low, the 5 splittings on the surface 0.29 eV (31%) too low and the 3 recombinations 0.28 eV (22%) too high. In rev-vdW-DF2, 29 differences between them of over 0.2 eV (0.87 on average) were 58% off, and 86% had the right sign. So rev-vdW-DF2 missed our pass mark (0.2 eV and 25%, with differences under 50% off and 85% right in sign). RPBE met it. Trends between faces are barely tested. No measured case had a halogen, a precursor or a large ligand, or was on Mo or a silicide.", "In all 26 whole reactions that were checked against tabulated enthalpies (of metal halides, carbonyls and RuO₄), all four methods put the way from the gaseous precursor to the film too far uphill, by a mean 1.6 to 1.9 eV a molecule (47% to 57% of the mean size). Their spread doesn't show this error, and how it's shared among the steps is unknown.", "That check is of clean faces. Among spectators only two values were checked, water's binding among O on Ru and CO's barrier to burning among O on Rh (with 0.44 of a layer, against the measured 0.5), and the mean absolute error was 0.18 eV (20% of the mean size) in rev-vdW-DF2, 0.33 (37%) in r²SCAN+rVV10, 0.18 (21%) in optB88-vdW and 0.27 (30%) in RPBE. These are too few for a pass.", "A lower arrangement may exist. A fragment that is no step's reactant has seldom had such a start.", "Of 161 random states and tops on covered faces, a search twice as long from another seed found one lower by over 0.1 eV for 29 (18%), by 1.12 eV at most, and only a higher one for 25. It found one for 1 of the 2 that had none.", "In 14 random cases with no spin in the narrower cells, VASP's r²SCAN+rVV10 gave the saddles' heights over their two ends within 0.008 eV of this program's on average (1.0% of their mean size), and 0.04 eV at worst."], "outcome": "On the lowest proposed path DFT couldn't converge this step's saddle, so the barrier is only an estimate, which may be too high or too low. The top is no stationary point: DFT relaxed it with its reacting coordinates held where PET-MAD's path was highest, and with springs on any other bond within the adsorbate that was about to part. Its distances from the slab were held too, as a first relaxation slid away from that point or was otherwise unsound. ", "in_rev-vdW-DF2": {"apart": {"MoI4*": "Mo to 3 Mo; I to 3 Mo (×3)", "H*": "H to 3 Mo"}, "at_the_top": {"bonds_to_the_slab_Å": {"Mo1–Mo(s)": [2.41, 2.62, 2.64, 3.23], "I2–Mo(s)": [2.93, 2.95, 3.11], "I3–Mo(s)": [2.88, 2.94, 2.97], "I5–Mo(s)": [3.0]}, "own_bonds_Å": {"Mo1–I2": 2.76, "Mo1–I3": 2.98, "Mo1–I4": 2.69, "I5–H6": 1.68}, "bader_charge_e": -0.63, "bader_charges_e": {"Mo1": 0.4, "I2": -0.32, "I3": -0.31, "I4": -0.44, "I5": 0.1, "H6": -0.06}, "work_function_eV": {"the_layer_alone": 4.84, "with_it": 4.71}, "wavenumbers_cm-1": "20 22 32 46 51 64 70 78 88 99 101 115 131 190 230 272 472 1800", "to_the_nearest_spectators_Å": ["I5–H(l) 2.58", "Mo1–H(l) 3.01", "I2–H(l) 3.06"], "structure_Å": "Mo1 0.00 0.00 1.92; I2 2.66 0.45 2.50; I3 -0.97 2.78 2.41; I4 -1.37 -0.79 4.10; I5 1.18 -3.73 2.95; H6 1.70 -5.31 3.21; Mo(s) -0.48 -1.41 0.03; Mo(s) -1.38 1.20 0.05; Mo(s) 2.22 -1.33 0.00; Mo(s) 1.32 1.21 -0.01; Mo(s) 4.06 1.16 0.02; Mo(s) -2.36 3.70 -0.05; Mo(s) 0.41 3.75 0.00; Mo(s) 0.42 -3.96 0.06; H(l) 1.83 -5.02 0.81; H(l) -2.87 0.25 1.05; H(l) 1.79 2.97 1.02"}}, "doubts": ["Some of these results are doubtful; see the notes after them."], "notes_on_the_results": {"doubts": ["On PET-MAD 31 of 56 starts of MoI4* broke up, so it may split where it reaches the slab, as most of those starts put it in a ready hole in the layer. Its state is only the lowest that stayed whole."]}, "run_times": ["a search for a fragment's layers with the learned potential PET-MAD (90 atoms): 822 s on 16 vCPUs (AMD EPYC).", "anneals by molecular dynamics, and relaxations with a learned potential, and not DFT (76 atoms): 95 s on one shared H100.", "relaxations with a learned potential, and not DFT (76 atoms): 1 s on one shared H100.", "rev-vdW-DF2 relaxation of a slab in our DFT code, 4 runs (76 atoms): 32 to 35 s each on 16 vCPUs (AMD EPYC).", "rev-vdW-DF2 single point on a slab in our DFT code, with a search for lower electronic states, 4 runs (76 to 82 atoms): 19 to 462 s each on 16 vCPUs (AMD EPYC).", "a search for a fragment's poses with the learned potential PET-MAD (69 atoms): 410 s on 16 vCPUs (AMD EPYC).", "a search for a fragment's poses among spectators with the learned potential PET-MAD (81 atoms): 705 s on 16 vCPUs (Intel Xeon).", "a search for a step's saddles with the learned potential PET-MAD (82 atoms): 1,166 s on 16 vCPUs (Intel Xeon).", "rev-vdW-DF2 search for a saddle and its ends in our DFT code, with the learned potential PET-MAD choosing the steps, 2 runs (82 atoms): 3,186 to 4,862 s each on 16 vCPUs (AMD EPYC).", "r²SCAN+rVV10 single point on a slab in our DFT code, with a search for lower electronic states, 2 runs (76 to 82 atoms): 164 to 373 s each on 16 vCPUs (AMD EPYC, Intel Xeon).", "optB88-vdW single point on a slab in our DFT code, with a search for lower electronic states, 2 runs (76 to 82 atoms): 36 to 77 s each on 16 vCPUs (AMD EPYC, Intel Xeon).", "RPBE single point on a slab in our DFT code, with a search for lower electronic states, 2 runs (76 to 82 atoms): 33 to 45 s each on 16 vCPUs (AMD EPYC).", "rev-vdW-DF2 relaxation of a held top in our DFT code, with the learned potential PET-MAD choosing the steps (82 atoms): 259 s on 16 vCPUs (AMD EPYC).", "rev-vdW-DF2 force constants of an adsorbate by finite differences in our DFT code (82 atoms): 1,120 s on 16 vCPUs (Intel Xeon)."]}